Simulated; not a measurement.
{"step": "a step that breaks O256–H284 and forms C2–H284, which the search gave in place of C–H + H on an anion → bare C + H₂, in a cell of charge +1", "site": "a dangling bond on C, backed by three Si", "place": "0.8 Å into the 4H-SiC from interface 2, the C face, (000-1), of 4H-SiC under SiO₂", "stack": "SiO₂ on the polar faces of 4H-SiC", "model": "The clean cell has 282 atoms and is 11.1 × 11.1 Å in the plane. It repeats 15 Å of 4H-SiC and 11 Å of amorphous SiO₂, with no vacuum. In the plane the 4H-SiC has r²SCAN's lattice constant (a = 3.078 Å). The film is one small, fully bonded network of about 2.2 g/cm³, which stands in for the glass. Interface 1 has 11 Si–O bonds to the film, with one C adatom on three Si. Interface 2 has eight C–Si and three C–O bonds to the film. The cell is one of 48 networks that were annealed by switching bonds under a model of springs, with eight H atoms on chosen sorts of site. The learned potential PET-MAD relaxed the lowest, and r²SCAN chose among eight for a low energy, a clean gap, a small field in the channel and a usual density. The cell was aged until 47 anneals and pushes with PET-MAD proposed nothing that r²SCAN put 0.01 eV lower. r²SCAN then relaxed its atoms and its period. A real interface has many local structures, and this is only one.", "method": "Plane-wave PAW DFT in our DFT code, with waves that fade out about a cutoff of 510 eV and end at 561, the one k-point (¼, ¼, ¼) and 0.01 eV of Gaussian smearing. A model of springs sketched routes for this step, with its possible partners and the sides from which they meet. PET-MAD and another learned potential followed those, and proposed 4 routes. The meta-GGA r²SCAN took a single point at each one's top, and relaxed the ends of each, with all atoms free in a fixed lattice. It ran a climbing-image nudged elastic band of five inner images on 3 of them, and the one with about the lowest top is given, with a preference for the named bonds and for low ends. The screened hybrid HSE06 then relaxed that route's ends and band again. The values in the double range-separated hybrid HISS are single points on HSE06's structures. A charge's periodic images are removed by this study's own solution of Komsa and Pasquarello's model for layered dielectrics. A band edge is the bulk's in the same functional, lined up by the potential in its layer. Every functional's start, top and end were solved with a search for lower electronic states. This is one step at one site of one model, and another mechanism can be lower. The energies have no vibrations, tunnelling or temperature.", "known_errors": "Against 10 measured activation energies of H₂'s reaction with dangling bonds and of the H's loss, with zero-point terms, HSE06 was 0.35 eV off on average (16% of their size). That missed our marks, but beat predicting no change between like cases. The others' mean misses were: HISS 0.36 eV (17%), r²SCAN 0.39 eV (18%). At the Si and Ge of a channel, its barriers counted from H₂ in the gas were on average 0.33 eV too low (21%), and its energies to free an H atom 0.48 eV too high (18%). Some of the measured barriers count from H₂ dissolved in the oxide, which could move that first error by 0.1 eV (6%) either way. Those are all in Si, SiGe, SiC or SiO₂, and no other material's, passivant's or step's energy was checked. This stack's HSE06 barrier for holes from 4H-SiC into amorphous SiO₂, at its (0001) face, is 0.64 eV (23%) under the median of 4 laboratories' measurements, which span 1.1 eV. This stack's HSE06 barrier for electrons from the valence edge of 4H-SiC into amorphous SiO₂, at its (0001) face, is 0.72 eV (12%) under one laboratory's measurement. In 162 cases drawn at random, a wider search from another seed found a top over 0.1 eV lower in r²SCAN for 11, by up to 1.05 eV (65% of its barrier). In 124 cases, VASP's r²SCAN barrier on the same structures differed by 0.01 eV on average (0.9%). A site alone was relaxed once from the clean stack's structure, with no search for lower forms. ", "notes": ["The path was begun for the named step, so a more direct one between these ends can be much lower.", "In HSE06 and r²SCAN the step between the relaxed ends differs from its name, as C2–H283 is bonded at both ends and H283–H284 is parted at both ends.", "In r²SCAN another route's start, with the reactants placed otherwise, lies 0.26 eV under this one's, so the barrier from there is that much higher."], "conventions": "The reaction energy is the end's less the start's. Each is this route's own local minimum, with the reactants or the products side by side, and their lowest form can lie well under it. Atoms keep their numbers in the clean stack, but for added ones and the site's own H, which follow those, and z runs across the layers. Each near atom is given in one periodic image, so a bond may cross the cell's edge. An IAO charge is an atom's charge in our DFT code's intrinsic atomic orbitals. This thin cell's gap is wider than the bulk's, so it can hold a carrier on atoms that it would leave in a thick layer.", "bonds_in_HSE06": {"broken": ["O256–H284"], "formed": ["C2–H284"]}, "barrier_eV": {"HSE06": 1.45, "HISS": 1.65, "r²SCAN": 1.41}, "reverse_barrier_eV": {"HSE06": 0.48, "HISS": 0.57, "r²SCAN": 0.47}, "reaction_energy_eV": {"HSE06": 0.97, "HISS": 1.08, "r²SCAN": 0.94}, "eV over the neutral dangling bond alone, H₂ in the gas and a hole at the valence edge of 4H-SiC": {"start": {"HSE06": -2.95, "HISS": -3.28, "r²SCAN": -2.39}, "top": {"HSE06": -1.49, "HISS": -1.63, "r²SCAN": -0.97}, "end": {"HSE06": -1.98, "HISS": -2.2, "r²SCAN": -1.44}}, "agreement_of_the_functionals": {"spread_of_the_barrier": "0.24 eV, or 17% of HSE06's barrier", "all_give_the_reaction_energy_one_sign": true}, "paths": {"HSE06": {"distance_along_it_angstrom": [0.0, 0.51, 1.04, 1.65, 2.15, 2.57, 3.01], "uncorrected_energy_eV": [0.0, 0.07, 0.22, 0.66, 1.47, 1.09, 1.0], "lengths_angstrom": {"C2–H284": [3.33, 2.95, 2.55, 2.04, 1.45, 1.15, 1.13], "O256–H284": [0.98, 0.97, 0.97, 1.0, 1.37, 1.84, 2.09], "H283–H284": [2.81, 2.4, 2.04, 1.76, 1.53, 1.43, 1.46]}}, "r²SCAN": {"distance_along_it_angstrom": [0.0, 0.55, 1.1, 1.6, 2.14, 2.59, 2.99], "uncorrected_energy_eV": [0.0, 0.08, 0.23, 0.59, 1.43, 1.05, 0.98], "lengths_angstrom": {"C2–H284": [3.33, 2.93, 2.52, 2.09, 1.46, 1.15, 1.13], "O256–H284": [0.99, 0.98, 0.98, 1.0, 1.38, 1.88, 2.09], "H283–H284": [2.81, 2.38, 2.01, 1.78, 1.53, 1.44, 1.46]}}}, "hydrogen's_vibrations_in_r²SCAN": {"moving_atoms_with_all_others_held": ["H284"], "harmonic_modes_per_cm": {"start": [490, 1334, 3198], "top": ["1301i", 1118, 1398], "end": [793, 1100, 2565]}, "zero_point_energy_to_add_eV": {"barrier": {"H": -0.155, "D": -0.11}, "reverse_barrier": {"H": -0.12, "D": -0.085}, "reaction_energy": {"H": -0.035, "D": -0.025}}}, "rates": {"about": "Estimates as (kT/h) exp(−barrier/kT), with any zero-point term above, and with no entropy or tunnelling. They are for atoms that already lie as at that end, so the supply of a reactant isn't in them. A barrier under 0.15 eV has none, nor has a path with no top between its ends, or an end that is held or that lies over a dip. The isotope ratio is from the harmonic partition functions of the modes above. An error of 0.1 eV is a factor of 18 at 125 °C, and of 6 at 400 °C.", "forward at 125 °C": {"log10_per_second": {"HSE06": -3.5, "HISS": -6.0, "r²SCAN": -3.0}, "spread_in_decades": 3.0, "rate_over_that_with_D_for_every_moving_H": 4.2}, "forward at 400 °C": {"log10_per_second": {"HSE06": 3.5, "HISS": 2.0, "r²SCAN": 3.8}, "spread_in_decades": 1.8, "rate_over_that_with_D_for_every_moving_H": 2.5}, "reverse at 125 °C": {"log10_per_second": {"HSE06": 8.4, "HISS": 7.2, "r²SCAN": 8.5}, "spread_in_decades": 1.3, "rate_over_that_with_D_for_every_moving_H": 3.0}, "reverse at 400 °C": {"log10_per_second": {"HSE06": 10.5, "HISS": 9.8, "r²SCAN": 10.5}, "spread_in_decades": 0.7, "rate_over_that_with_D_for_every_moving_H": 2.0}}, "electrons_in_HSE06": {"gap of 4H-SiC, eV": 3.13, "start": {"iao_charges": {"H283": 0.2, "H284": 0.41, "C2": -0.99, "O256": -0.52}}, "top": {"iao_charges": {"H283": 0.24, "H284": 0.34, "C2": -0.97, "O256": -0.57}}, "end": {"iao_charges": {"H283": 0.27, "H284": 0.28, "C2": -0.97, "O256": -0.67}}}, "ends_in_HSE06": {"start": [{"atom": "H283", "bonds_angstrom": {"C2": 1.097}}, {"atom": "H284", "bonds_angstrom": {"O256": 0.984}}, {"atom": "C2", "bonds_angstrom": {"H283": 1.097, "Si17": 1.855, "Si19": 1.879, "Si16": 1.883}, "bond_angles_degrees": [107.5, 107.9, 107.9, 109.1, 111.9, 112.3]}, {"atom": "O256", "bonds_angstrom": {"H284": 0.984, "C3": 1.533, "Si214": 1.774}, "bond_angles_degrees": [113.2, 118.3, 126.6]}], "end": [{"atom": "H283", "bonds_angstrom": {"C2": 1.112}}, {"atom": "H284", "bonds_angstrom": {"C2": 1.129}}, {"atom": "C2", "bonds_angstrom": {"H283": 1.112, "H284": 1.129, "Si19": 1.92, "Si16": 2.014, "Si17": 2.029}}, {"atom": "O256", "bonds_angstrom": {"C3": 1.457, "Si214": 1.662}, "bond_angles_degrees": [126.8]}]}, "near_atoms_in_HSE06_angstrom": {"start": {"H284": [0.22, 1.46, -0.97], "O256": [-0.61, 1.51, -0.45], "C2": [0.52, -1.17, 1.05], "H283": [0.45, -1.19, -0.05], "Si17": [-0.76, 0.01, 1.69], "C3": [-0.37, 1.75, 1.04], "C13": [-2.45, -0.49, 1.06], "Si19": [2.26, -0.66, 1.54], "Si214": [-2.14, 1.72, -1.32], "C7": [2.69, 1.08, 0.81], "Si20": [1.42, 2.32, 1.5], "O246": [-1.9, -2.13, -1.38], "O242": [-2.82, 0.28, -1.61], "O260": [-0.19, 0.08, -3.21], "O275": [1.8, 1.28, -2.05], "Si16": [0.09, -2.89, 1.68], "Si195": [3.1, 1.0, -1.06], "O266": [2.07, -2.58, -1.33], "Si18": [-1.6, 3.05, 1.73], "O261": [-1.65, 2.62, -2.53], "Si212": [1.08, 1.07, -3.52], "O271": [-3.03, 2.59, -0.34], "C5": [3.57, -1.91, 0.93], "O273": [0.58, 3.74, -1.65], "Si213": [3.52, -1.96, -0.96], "O251": [-0.14, -4.0, -1.36], "Si206": [1.36, -3.93, -0.79], "C11": [1.38, -4.07, 1.05], "Si208": [-0.33, 3.51, -2.98]}, "top, those over 0.1 Å from the start": {"H284": [0.0, 0.0, 0.0], "O256": [-0.54, 1.21, -0.35], "C2": [0.49, -1.04, 0.89], "H283": [0.52, -1.43, -0.15], "Si17": [-0.84, 0.06, 1.75], "Si214": [-1.99, 1.62, -1.23], "O275": [1.98, 1.31, -2.21], "O261": [-1.55, 2.54, -2.45], "O271": [-2.93, 2.56, -0.32]}, "end, those over 0.1 Å from the start": {"H284": [0.18, -0.42, 0.14], "O256": [-0.64, 1.43, -0.39], "C2": [0.58, -1.13, 0.91], "H283": [0.83, -1.72, 0.0], "Si17": [-0.84, 0.07, 1.72], "Si214": [-2.05, 1.7, -1.24], "O275": [1.98, 1.33, -2.21]}}, "other_routes_in_r²SCAN": ["Its top lies 0.31 eV over the given one's, and in it O246–H283 also forms and H283–H284 doesn't change as named.", "Its top lies 0.31 eV over the given one's, and in it C2–H283 doesn't change as named and H283–H284 doesn't change as named."], "in_a_second_code_eV": {"about": "r²SCAN single points on the same structures, over the start and uncorrected.", "VASP 6.6.1": {"top": 1.44, "end": 0.99}, "our DFT code": {"top": 1.43, "end": 0.98}}, "run_times": ["r²SCAN relaxation in our DFT code (282 atoms): 48 s on 16 vCPUs (AMD EPYC).", "r²SCAN single point with a search for lower states in our DFT code, 5 runs (281 to 283 atoms): 100 to 196 s each on 16 vCPUs (AMD EPYC, AMD EPYC 9755, Intel Xeon).", "searches for saddles and their ends with a learned potential, and not DFT (283 atoms): 32 s on one shared H100.", "search of the reaction's routes with the learned potential PET-MAD (283 atoms): 1,541 s on 16 vCPUs (AMD EPYC).", "r²SCAN single point in our DFT code, 4 runs (283 atoms): 32 to 97 s each on 16 vCPUs (AMD EPYC, AMD EPYC 9R45, Intel Xeon).", "r²SCAN relaxation of a reaction's end in our DFT code, 10 runs (281 to 283 atoms): 101 to 478 s each on 16 vCPUs (AMD EPYC, Intel Xeon, Intel Xeon Platinum 8488C).", "r²SCAN elastic band in our DFT code, 3 runs (283 atoms): 1,005 to 1,631 s each on 16 vCPUs (Intel Xeon).", "HSE06 relaxation in our DFT code (282 atoms): 221 s on 16 vCPUs (AMD EPYC).", "HSE06 single point with a search for lower states in our DFT code, 2 runs (281 to 282 atoms): 29 to 31 s each on one H200.", "HSE06 relaxation of a reaction's end in our DFT code, 2 runs (283 atoms): 199 to 326 s each on 16 vCPUs (AMD EPYC, Intel Xeon).", "HSE06 elastic band in our DFT code (283 atoms): 4,412 s on 32 vCPUs (Intel Xeon).", "HSE06 single point with a search for lower states in our DFT code, 3 runs (283 atoms): 545 to 853 s each on 32 vCPUs (Intel Xeon).", "HSE06 relaxation of a reaction's end in our DFT code (281 atoms): 17 s on one H200.", "HISS single point with a search for lower states in our DFT code, 3 runs (283 atoms): 531 to 1,345 s each on 32 vCPUs (AMD EPYC, Intel Xeon).", "HISS single point with a search for lower states in our DFT code, 2 runs (281 to 282 atoms): 43 to 53 s each on one H200.", "r²SCAN displacements of hydrogen in our DFT code, 3 runs (283 atoms): 198 to 293 s each on 16 vCPUs (Intel Xeon)."]}